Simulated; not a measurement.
{"formula": "Cu2P3O9", "space_group": "Cmcm", "property": "band gap", "method": {"name": "HSE06, without phonons or spin–orbit coupling", "program": "dft", "known_error": "In our tests on nine magnetic oxides of copper, HSE06's gap was always wider than the measured one, by 1.4 eV on average."}, "notes": ["The least direct gap is taken within one spin.", "Coordinates of k are in the reciprocal axes of the conventional cell.", "The remaining notes are on the crystal's structure and ground state.", "r²SCAN binds monovalent Cu in oxides too weakly against divalent Cu and the metal, by about 0.1 eV for each Cu atom in our test against measurement. So it makes Cu₂O unstable against CuO and Cu, though the real one is stable.", "Without a U, r²SCAN can turn an insulating oxide or halide with moments into a metal.", "r²SCAN can give a metal moments that are too large, or that the real one lacks, and can choose the wrong order."], "caution": "The crystal's structure or ground state is in some doubt; see the notes after the results.", "values": {"band_gap_eV": 0.1, "gap_type": "indirect", "valence_top_at": "Γ", "conduction_bottom_at": "zone-boundary point k = (0.5, 0.5, 0)", "least_direct_gap_eV": 0.17, "least_direct_gap_at": "zone-boundary point k = (0.5, 0.5, 0)", "sizes_of_the_largest_moments_within_atomic_spheres_μB": {"Cu": 0.42}}, "structure": {"cell": {"a": 10.405, "b": 7.04, "c": 9.443}, "sites": [["Cu", "8e", 0.16, 0, 0], ["P", "4c", 0, 0.213, 0.25], ["P", "8g", 0.1417, 0.5773, 0.25], ["O", "4c", 0, 0.6645, 0.25], ["O", "8f", 0, 0.0984, 0.1148], ["O", "8g", 0.1174, 0.3528, 0.25], ["O", "16h", 0.2043, 0.3704, 0.6138]], "relaxed_in": "r²SCAN", "starting_structure": "a calculated one from the Alexandria database"}, "ground_state": {"method": "r²SCAN", "program": "dft", "energy_above_hull_meV_per_atom": 60, "band_gap_eV": 0.0, "magnetic_order": "ferromagnetic", "kind_of_order_is_decided_in_this_method": false}, "notes_on_the_results": {"notes": ["Both edges belong to the minority spin.", "The remaining notes are on the crystal's structure and ground state.", "The crystal's relaxation began in space group P6_3/mcm with 28 atoms in the primitive cell, and didn't keep that symmetry.", "The magnetic order is undecided, since the lowest states are too close to rank with confidence.", "The ground state's Fermi level lies about 0.3 eV above a gap of about 0.7 eV, with 2 electrons between them for every 28 atoms, and about 0.4 eV below a gap of about 1.8 eV, with 2 holes between them for every 28 atoms."]}, "run_times": {"this_property": ["HSE06 single point with band energies, 2 runs (28 atoms, 63 k-points, spin-polarised): 87 s (bands at 7 k-points) and 1.7 min (bands at 14 k-points) on 16 vCPUs (AMD EPYC).", "HSE06 single point with band energies (28 atoms, 63 k-points, bands at 14 k-points, spin-polarised): 71 s on 32 vCPUs (AMD EPYC).", "PBEsol+U single point, 2 runs (28 atoms, 8 k-points, spin-polarised): 12 s each on 4 vCPUs (AMD EPYC).", "PBEsol+U search for the lowest filling of the orbitals (28 atoms, 8 k-points, spin-polarised, light settings): 90 s on 4 vCPUs (AMD EPYC).", "Together these used 96 vCPU-minutes."]}}